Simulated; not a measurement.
{"formula": "Y3Cu3Sb4", "space_group": "I-43d", "property": "Seebeck coefficient against doping and temperature", "of": {"carriers": "electrons"}, "method": {"name": "Boltzmann equation at a constant relaxation time, on r²SCAN's bands with spin–orbit coupling", "program": "The DFT code and BoltzTraP2 26.3.1", "known_error": "In our tests on 18 doped crystals with gaps under 1 eV in r²SCAN, it missed 76 measured coefficients by 24 μV/K in the median, and nine in ten by under 100."}, "notes": ["BoltzTraP2 interpolated the bands from 53 k-points that symmetry leaves distinct, and misses further points near the edges by about 1 meV.", "The undoped values hang on the gap, and the coefficient above all on the assumption that electrons and holes have the same relaxation time. At 300 K they hold only for a perfect crystal, since a real one's defects can outnumber so few carriers.", "Each mass is that of one parabolic band with as many electrons and the same conductivity or Seebeck coefficient. Those are of the electrons alone, and count the undoped crystal's own among them.", "While one sign of carrier conducts, the coefficient depends on how the relaxation time changes with energy, and not on its length. The second set of values has scattering in proportion to the density of states, which in doped crystals missed measurements by more, nearly always falling short, and sometimes had the wrong sign.", "Doping only moves the Fermi level in the static crystal's bands, which is crude at 10²¹ per cm³. Phonon drag and polarons are left out, and whether the crystal can be so doped or so heated isn't calculated."], "caution": "Some of these results are doubtful; see the notes after them.", "structure": {"cell": {"a": 9.569}, "sites": [["Y", "12a", 0.375, 0, 0.25], ["Cu", "12b", 0.875, 0, 0.25], ["Sb", "16c", 0.0782, 0.0782, 0.0782]], "relaxed_in": "r²SCAN", "starting_structure": "a calculated one from the Materials Project"}, "values": {"net_doping_per_cm3": [1e+18, 1e+19, 1e+20, 1e+21], "seebeck_coefficient_microvolt_per_K": {"300 K": [-385, -198, -64, -31], "600 K": [-205, -267, -121, -57], "900 K": [-104, -164, -169, -80]}, "seebeck_coefficient_with_scattering_by_density_of_states_microvolt_per_K": {"300 K": [-329, -147, -24, 7], "600 K": [-298, -218, -58, 16], "900 K": [-205, -197, -92, 15]}, "conductivity_over_relaxation_time_1e18_per_ohm_m_s": {"300 K": [0.096, 0.94, 7.7, 34], "600 K": [0.3, 0.87, 6.9, 33], "900 K": [1.3, 1.5, 6.0, 32]}, "undoped_seebeck_coefficient_microvolt_per_K": {"300 K": -282, "600 K": -152, "900 K": -95}, "undoped_seebeck_coefficient_with_scattering_by_density_of_states_microvolt_per_K": {"300 K": -573, "600 K": -302, "900 K": -205}, "undoped_conductivity_over_relaxation_time_1e18_per_ohm_m_s": {"300 K": 0.0038, "600 K": 0.27, "900 K": 1.3}, "undoped_carriers_of_each_sign_per_cm3": {"300 K": 2.9e+16, "600 K": 2.4e+18, "900 K": 1.4e+19}, "fermi_level_above_the_conduction_band_bottom_eV": {"300 K": [-0.05, 0.02, 0.16, 0.45], "600 K": [-0.11, -0.03, 0.13, 0.44], "900 K": [-0.09, -0.07, 0.09, 0.41]}, "conductivity_mass_in_electron_masses": {"300 K": [0.29, 0.3, 0.37, 0.84], "600 K": [0.34, 0.35, 0.41, 0.85], "900 K": [0.42, 0.42, 0.48, 0.89]}, "seebeck_mass_in_electron_masses": {"300 K": [0.43, 0.44, 0.47, 1.0], "600 K": [0.46, 0.46, 0.49, 0.97], "900 K": [0.51, 0.51, 0.55, 0.92]}, "highest_power_factor_over_relaxation_time_1e10_W_per_m_K2_s": {"300 K": 4.0, "600 K": 11, "900 K": 20}, "doping_at_that_power_factor_per_cm3": {"300 K": 2e+19, "600 K": 1e+21, "900 K": 1e+21}, "seebeck_coefficient_at_that_power_factor_microvolt_per_K": {"300 K": -140, "600 K": -57, "900 K": -80}, "with_a_coefficient_of_at_least_100_microvolt_per_K": {"highest_power_factor_over_relaxation_time_1e10_W_per_m_K2_s": {"600 K": 10, "900 K": 19}, "doping_at_that_power_factor_per_cm3": {"600 K": 7e+19, "900 K": 4e+20}, "seebeck_coefficient_at_that_power_factor_microvolt_per_K": {"600 K": -142, "900 K": -101}}, "gap_of_these_bands_eV": 0.34}, "ground_state": {"method": "r²SCAN", "program": "dft", "energy_above_hull_meV_per_atom": 8, "magnetic_order": "none"}, "notes_on_the_results": {"notes": ["The undoped crystal's own electrons and holes change the coefficient by 10 μV/K or more up to 10¹⁹ per cm³ at 600 K and up to 10¹⁹ at 900 K, and the second set's often at heavier doping and lower temperature too. Those values hang on the gap, and on giving electrons and holes the same relaxation time. r²SCAN usually makes a gap too narrow. HSE06 gives these bands a gap of 0.51 eV.", "The bands have a gap of 0.34 eV, against a gap of 0.44 eV without spin–orbit coupling.", "Within 0.3 eV of their bottom, the conduction bands have minima at Γ (one valley, shared by 2 bands).", "The highest power factor is sought among the dopings of 10¹⁷ to 10²¹ per cm³ that give the coefficient the carriers' own sign, and leave the Fermi level within 0.5 eV of the gap. At 600 and 900 K it is still rising at one of those limits. At 600 and 900 K its coefficient is under 100 μV/K in size, so the carriers' own conduction of heat would leave a poor thermoelectric.", "The remaining notes are on the crystal's structure and ground state.", "In r²SCAN, a gap as narrow as this crystal's is often half the real one, or less."]}, "run_times": {"this_property": ["r²SCAN+SOC single point with band energies, 3 runs (20 atoms, 4×4×4 k-mesh): from 53 s (bands at 21 k-points) to 2.6 min (bands at 46 k-points) on 16 vCPUs (Intel Xeon), summing to 4.5 min.", "BoltzTraP2, band interpolation and Boltzmann transport (20 atoms, 22 bands, 53 irreducible k-points): 5 s on 4 vCPUs (AMD EPYC).", "BoltzTraP2, band interpolation and search for valleys (20 atoms, 22 bands, 53 irreducible k-points): 2 s on 4 vCPUs (AMD EPYC).", "Together these used 72 vCPU-minutes."]}}